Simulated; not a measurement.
{"formula": "MoTe2", "space_group": "P6_3/mmc", "property": "a dopant's or impurity's charge states, levels and formation energy", "of": {"defect": "interstitial Ar"}, "series": ["Guests between the atoms in MoTe2 (P6_3/mmc)", "Ar between the atoms in different crystals"], "results": {"r²SCAN+rVV10": {"method": {"name": "r²SCAN+rVV10 supercell at one k-point, searched from several starting structures in PBEsol, corrected for its size, and set against HSE06's band edges", "program": "VASP 6.6.1 for the supercells and the alignment of the band edges, and our DFT code for the host's permittivities, gap in HSE06 and competing phases, with our own scripts for the search, the relaxations and the size correction", "known_error": "As it's run here, against 10 measured levels of interstitials (all in Si or Ge), this method was 0.08 eV off on average, or 7% of the gap (18% at worst), where guessing mid-gap is 27% off. Any that it didn't find in the gap (2) count as at its edge. That passed our mark. The tests of the method as it's run here weren't blind: the calculation, and our rules for which values count, were refined after results on those cases had been seen, though nothing was fitted to them. Formation energies were checked only for 8 interstitial 3d metals in Si, and were 0.43 eV (16%) from measured ones on average, and mostly too low.", "formation_energies": "They are VASP's, and aren't shifted to our DFT code's, since no repeat in that code gave one. Only one of the host's elements is set by our DFT code's formation energy of the host. VASP's PAW files here are lighter, and on 247 binary compounds such files' formation energies differed from our DFT code's by 2% on average, but by up to 0.6 eV an ion in oxides."}, "values": {"stable_charges": null, "transition_levels": null, "formation_energy_with_fermi_level_at_valence_band_top_eV": null, "formation_energy_with_fermi_level_in_mid_gap_eV": null}}, "HSE06": {"method": {"name": "HSE06 supercell at one k-point, with the atoms relaxed from where r²SCAN+rVV10 left them after a search in PBEsol, and corrected for its size", "program": "Our DFT code, after the semilocal runs in VASP 6.6.1, with our own scripts for the search, the relaxations and the size correction", "known_error": "As it's run here, against 9 measured levels of interstitials (all in Si or Ge), this method was 0.13 eV off on average, or 12% of the gap (28% at worst), where guessing mid-gap is 26% off. Any that it didn't find in the gap (2) count as at its edge. That missed our pass mark, since it lacked over a fifth of the levels. It gave no value for 1 more. The tests of the method as it's run here weren't blind: the calculation, and our rules for which values count, were refined after results on those cases had been seen, though nothing was fitted to them."}, "values": {"stable_charges": null, "transition_levels": null}}, "DD-RSH-CAM": {"method": {"name": "DD-RSH-CAM supercell at one k-point, with the atoms relaxed from where r²SCAN+rVV10 left them after a search in PBEsol, and corrected for its size", "program": "Our DFT code, after the semilocal runs in VASP 6.6.1, with our own scripts for the search, the relaxations and the size correction", "known_error": "As it's run here, against 9 measured levels of interstitials (all in Si or Ge), this method was 0.23 eV off on average, or 20% of the gap (54% at worst), and mostly too high, where guessing mid-gap is 26% off. Any that it didn't find in the gap (2) count as at its edge. That missed our pass mark, since it lacked over a fifth of the levels. It gave no value for 1 more. The tests of the method as it's run here weren't blind: the calculation, and our rules for which values count, were refined after results on those cases had been seen, though nothing was fitted to them."}, "values": {"stable_charges": null, "transition_levels": null}}}, "agreement": "No functional gave this defect settled charges or levels, so there are none to compare.", "explaining_quantities": {"about": "These are for the first supercell, and the charges that came out stable, except those whose energy is only an estimate. Each functional relaxes from the last one's structure, and stops once it's predicted to gain under 8 meV more (16 in r²SCAN, after its first step), so distances may be a few hundredths of an Å off its own minimum, or still the last one's. One k-point can split bonds that should be equal, by as much as 6% for a soft centre in a narrow gap, and so a splitting of that size doesn't show a real distortion. A guest's move off its site may be false too. Orbitals are Kohn–Sham ones at the supercell's one k-point, which misses the band edges, and count from that functional's own valence-band top with no correction for the cell's charge, so they aren't transition levels. The nearest atoms needn't all be bonded.", "host_band_edges_on_r²SCAN+rVV10's_structure_with_the_mean_potentials_aligned": {"r²SCAN+rVV10": {"valence_band_top_eV": 0.0, "conduction_band_bottom_eV": 0.86}, "HSE06": {"valence_band_top_eV": -0.25, "conduction_band_bottom_eV": 0.94}}, "r²SCAN+rVV10": {"moments_and_shares": "within VASP's atomic spheres", "by_charge": {"0": {"is_settled": false, "nearest_atoms_Å": {"Te": [2.94, 2.94, 2.95, 2.95, 2.95, 2.95]}, "largest_move_of_a_host_atom_Å": 0.27, "the_cell's_moment_μB": 0, "highest_filled_orbital": {"eV": 0.03, "percent_on_the_guest": 0}, "lowest_empty_orbital": {"eV": 1.08, "percent_on_the_guest": 0}}}}, "HSE06": {"moments_and_shares": "Hirshfeld's and Voronoi's, in our DFT code", "by_charge": {"0": {"is_settled": false, "nearest_atoms_Å": {"Te": [2.96, 2.96, 2.97, 2.97, 2.97, 2.97]}, "largest_move_of_a_host_atom_Å": 0.28, "the_cell's_moment_μB": 0, "highest_filled_orbital": {"eV": 0.08, "percent_on_the_guest": 0}, "lowest_empty_orbital": {"eV": 1.45, "percent_on_the_guest": 0}}}}, "DD-RSH-CAM": {"moments_and_shares": "Hirshfeld's and Voronoi's, in our DFT code", "by_charge": {"0": {"is_settled": false, "nearest_atoms_Å": {"Te": [2.96, 2.96, 2.96, 2.96, 2.97, 2.97]}, "largest_move_of_a_host_atom_Å": 0.27, "the_cell's_moment_μB": 0, "highest_filled_orbital": {"eV": 0.07, "percent_on_the_guest": 0}, "lowest_empty_orbital": {"eV": 1.39, "percent_on_the_guest": 0}}}}}, "structure": {"host": {"relaxed_in": "r²SCAN+rVV10", "relaxed_by": "our DFT code", "cell": {"a": 3.542, "c": 14.181}, "sites": [["Mo", "2c", "1/3", "2/3", 0.25], ["Te", "4f", "1/3", "2/3", 0.6235]], "starting_structure": "a measured one from the Crystallography Open Database"}, "defect_in_r²SCAN+rVV10": {"supercell_vectors_Å": [[10.627, 0.0, 0.0], [5.313, 9.203, 0.0], [0.0, 0.0, 14.181]], "the_16_nearest_atoms_from_the_guest_by_charge_Å": {"0, not settled": [["Te", 0.0, -2.17, 1.98], ["Te", 0.0, 2.17, -1.98], ["Te", -1.88, 1.09, 1.98], ["Te", 1.89, -1.09, -1.98], ["Te", -1.89, -1.1, -1.98], ["Te", 1.89, 1.1, 1.98], ["Mo", -1.78, 1.03, -3.67], ["Mo", 0.0, 2.06, 3.67], ["Mo", 1.78, -1.03, 3.67], ["Mo", 0.0, -2.06, -3.67], ["Mo", 1.79, 1.03, -3.68], ["Mo", -1.79, -1.03, 3.68], ["Te", 3.54, -2.04, 1.85], ["Te", -3.54, -2.04, 1.85], ["Te", 3.54, 2.04, -1.85], ["Te", -3.54, 2.04, -1.85]]}}}, "notes": {"on all the methods": ["Charges from +2 to −2 were calculated, in a supercell of 54 atoms whose images lie 10.6 Å apart. There, at one mean-value k-point, away from Γ, VASP relaxed 18 defect structures with PBEsol, and then, with r²SCAN+rVV10, the best at each charge that the defect held. A relaxation stops, often at its first step in the second functional, once it is predicted to gain under 4 meV more in the first or 8 meV in the second (16 after its first step), and that gain is counted. One that runs out of steps may have up to 50 meV left. The size correction (after Kumagai and Oba) uses a static permittivity of 9 to 20 by axis.", "At a charge of +2 at least one starting structure didn't settle, or moved atoms too far out for this cell, and is left out. Each layer's mean position in its plane was held, since in a supercell one defect can make whole layers slide, as it couldn't in a large crystal.", "Only its likeliest places were calculated, so a lower one may have been missed.", "A guest that takes a host atom's site, and leaves that atom between the others, can count as this defect too, but the search often misses such forms. The values aren't compared with those of the two as separate defects, which may cost less.", "Only the nearest neighbours are listed, so longer bonds may be left out.", "Every value leaves out spin–orbit coupling, which in r²SCAN+rVV10 hardly changes the host's gap.", "The host was relaxed with its symmetry kept. On a coarser k-mesh that both codes took, VASP's gap with the supercell's PAW files differs from our DFT code's in HSE06 by −0.004 eV (−0.3%), and in DD-RSH-CAM by +0.008 eV (+0.7%).", "DD-RSH-CAM's share of exact exchange comes from the electronic permittivity in r²SCAN, and wasn't made self-consistent. Fitted to the screening in the random-phase approximation on r²SCAN's bands, its inverse range is 1.32 Å⁻¹.", "The search can miss a lower structure. In the quickest 59 settled defects of a random sample, twelve further random starting structures at each charge that they held lowered the least energy at some Fermi level by over 0.1 eV in 8, in r²SCAN's first supercell, and by up to 1.3 eV (26% of that gap). This record's search had no such random structures.", "These energies are the first supercell's alone, at one k-point. ", "To scale any error here, 0.1 eV is 8.4% of this crystal's gap in HSE06. The tests and other runs of ours that the methods' notes cite mostly used earlier builds of the programs."], "on r²SCAN+rVV10": ["The band edges are HSE06's, by our DFT code, 1.2 eV apart, with the top placed by VASP. Aligned by the mean electrostatic potential, HSE06's valence-band top lies 0.25 eV below r²SCAN+rVV10's, and its conduction-band bottom 0.08 eV above r²SCAN+rVV10's, whose gap is 0.86 eV with the supercell's settings. Unless it is said below, a deep level stays put while those edges move, so its depth changes by that edge's shift.", "The defect's levels aren't settled, since at a charge of +2 a rearrangement reached the far half of the cell. Started from the same rearrangement, the perfect supercell gains nothing that matters in PBEsol, so the rearrangement is the defect's own, and reaches too far for this cell.", "The study goes on without counting those runs of the defect, so none of the numbers below is settled. The states that are counted give no level in the gap.", "At a charge of 0, it has 6 Te at 2.95 Å.", "Formation energy, not settled: 3.06 eV with the Fermi level in mid-gap (3.06 eV at the valence-band top and 3.06 eV at the conduction-band bottom), under the conditions of growth that favour the defect most, with a chemical potential, counted from the element at 0 K, of 0.00 eV for Ar, in equilibrium with elemental Ar.", "These further numbers aren't settled. Another state at a charge of +2 isn't counted, since a rearrangement reached the far half of the cell. If it is counted, then by r²SCAN+rVV10's own states, at +2, +1, 0, −1 and −2, (+2/0) lies 0.11 eV above the valence-band top. A carrier in a wide orbital is counted from its band edge there, and moves with it from r²SCAN to HSE06. The energy of so spread a hole depends on the cell. At its one k-point, the perfect crystal's highest filled level lies 0.13 eV below the valence-band top.", "The chemical potentials rest on energies at 0 K in r²SCAN+rVV10, by our DFT code, of the elements, the host and any competing phases, each relaxed within its symmetry and searched for lower magnetic states in small cells. Those phases were picked from lists of known and predicted crystals by earlier calculations and learned potentials' estimates, so one may have been missed. Unmeasured cells that seem to be only the host with a little of the guest weren't counted."], "on HSE06": ["The defect's levels aren't settled, since at a charge of +2 a rearrangement reached the far half of the cell. Started from the same rearrangement, the perfect supercell gains nothing that matters in PBEsol, so the rearrangement is the defect's own, and reaches too far for this cell. The study goes on without counting those runs of the defect, so none of the numbers below is settled.", "Our DFT code then relaxed the perfect cell and five of the defect's structures in HSE06, on the same lattice but without dispersion forces. The perfect cell's atoms moved by up to 0.02 Å, which gained 0.13 eV, and the defect's structures were given the same moves beforehand. The valence-band top and the gap of 1.21 eV are HSE06's by our DFT code for the crystal's own cell, whose atoms were relaxed likewise, but on a k-mesh and with its symmetry kept. That widened the gap by 0.02 eV.", "At each structure's end our DFT code searched for a lower electronic state, with the net spin free. The atoms were held in that search, so it can miss a state that is lower only once they have moved. At a charge of −2 that search didn't finish.", "The states that are counted give no level in the gap.", "Counting from the valence-band top, the study from r²SCAN+rVV10's energies, in HSE06's gap of 1.19 eV on r²SCAN's structure, has no level in the gap.", "At a charge of 0, it has 6 Te at 2.97 Å.", "The defect's own relaxation in HSE06 gained 0.03 eV at +2, 0.04 eV at 0, 0.17 eV at −1 and 0.03 eV at −2.", "These further numbers aren't settled. Another state at a charge of +2 isn't counted, since a rearrangement reached the far half of the cell before the hybrid's own relaxation. If it is counted, then by HSE06's own states, at +2, 0, −1 and −2, (+2/0) lies 0.28 eV above the valence-band top. The energy of so spread a hole depends on the cell. At its one k-point, the perfect crystal's highest filled level lies 0.14 eV below the valence-band top, and the hole gains up to 0.09 eV by exchange with itself."], "on DD-RSH-CAM": ["The defect's levels aren't settled, since at a charge of +2 a rearrangement reached the far half of the cell. Started from the same rearrangement, the perfect supercell gains nothing that matters in PBEsol, so the rearrangement is the defect's own, and reaches too far for this cell. The study goes on without counting those runs of the defect, so none of the numbers below is settled.", "Our DFT code then relaxed the perfect cell and five of the defect's structures in DD-RSH-CAM, on the same lattice but without dispersion forces. The perfect cell's atoms moved by up to 0.02 Å, which gained 0.09 eV, and the defect's structures were given the same moves beforehand. The valence-band top and the gap of 1.14 eV are DD-RSH-CAM's by our DFT code for the crystal's own cell, whose atoms were relaxed likewise, but on a k-mesh and with its symmetry kept. That widened the gap by 0.01 eV. DD-RSH-CAM's share of exact exchange falls from 100% at short range to 6% at long range, which is the inverse of the crystal's electronic permittivity, and is half way between at 0.4 Å. Where a band edge is made of d levels whose shell isn't full, DD-RSH-CAM's gap can be far too wide: by 1 to 3 eV in the monoxides from MnO to NiO (Liu et al., 2020, J. Phys.: Condens. Matter 32, 015502). In our tests it is 0.7 eV too wide in TiO₂, whose shell is empty, and in LiCoO₂, whose cobalt has no moment, it is 6.5 eV where HSE06 gives 4.2.", "At each structure's end our DFT code searched for a lower electronic state, with the net spin free. The atoms were held in that search, so it can miss a state that is lower only once they have moved. At a charge of +2 the state that counts is that search's, with opposed moments and no net spin, and lies 0.03 eV below the state with no net spin from which the search began, which is part of its gain on relaxing. At a charge of −2 that search didn't finish.", "The states that are counted give no level in the gap.", "Counting from the valence-band top, the study from r²SCAN+rVV10's energies, in HSE06's gap of 1.2 eV, has no level in the gap.", "At a charge of 0, it has 6 Te at 2.96 Å.", "The defect's own relaxation in DD-RSH-CAM gained 0.05 eV at +2, 0.03 eV at 0, 0.18 eV at −1 and 0.02 eV at −2.", "These further numbers aren't settled. Another state at a charge of +2 isn't counted, since a rearrangement reached the far half of the cell before the hybrid's own relaxation. If it is counted, then by DD-RSH-CAM's own states, at +2, 0, −1 and −2, (+2/0) lies 0.31 eV above the valence-band top. The energy of so spread a hole depends on the cell. At its one k-point, the perfect crystal's highest filled level lies 0.13 eV below the valence-band top, and the hole gains up to 0.11 eV by exchange with itself."]}, "run_times": ["HSE06 single point, with a search for lower states, in our DFT code (54 atoms): 724 s on 8 vCPUs (Intel Xeon).", "HSE06 relaxation, with a search for lower states, in our DFT code, 6 runs (54 to 55 atoms): 332 to 5,964 s each on 8 vCPUs (Intel Xeon).", "HSE06 band edges of the host in our DFT code, 2 runs (6 atoms): 9 to 10 s each on 16 vCPUs (Intel Xeon).", "HSE06 relaxation of the host's own cell in our DFT code (6 atoms): 12 s on 8 vCPUs (AMD EPYC).", "DD-RSH-CAM single point, with a search for lower states, in our DFT code (54 atoms): 1,461 s on 8 vCPUs (Intel Xeon).", "DD-RSH-CAM relaxation, with a search for lower states, in our DFT code, 6 runs (54 to 55 atoms): 308 to 13,610 s each on 8 vCPUs (AMD EPYC, Intel Xeon).", "DD-RSH-CAM band edges of the host in our DFT code, 2 runs (6 atoms): 14 to 15 s each on 16 vCPUs (Intel Xeon).", "DD-RSH-CAM relaxation of the host's own cell in our DFT code (6 atoms): 12 s on 8 vCPUs (AMD EPYC)."]}